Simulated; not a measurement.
{"formula": "Zn3WN4", "space_group": "I-42m", "property": "Seebeck coefficient against doping and temperature", "of": {"carriers": "holes"}, "method": {"name": "Boltzmann equation at a constant relaxation time, on HSE06's bands with spin–orbit coupling, as our own script fitted them to its levels and r²SCAN's", "program": "The DFT code and BoltzTraP2 26.3.1", "known_error": "In our only tests with gaps over 1 eV in r²SCAN, on three oxides and TiCoSb, whose gaps reach 2.2 eV, it fell short of all 14 measured coefficients, typically by a third."}, "notes": ["BoltzTraP2 interpolated the bands from 221 k-points that symmetry leaves distinct, and misses further points near the edges by about 1 meV.", "Each mass is that of one parabolic band with as many holes and the same conductivity or Seebeck coefficient.", "The values without an axis are for grains of all orientations side by side.", "While one sign of carrier conducts, the coefficient depends on how the relaxation time changes with energy, and not on its length. The second set of values has scattering in proportion to the density of states, which in doped crystals missed measurements by more, nearly always falling short, and sometimes had the wrong sign.", "Doping only moves the Fermi level in the static crystal's bands, which is crude at 10²¹ per cm³. Phonon drag and polarons are left out, and whether the crystal can be so doped or so heated isn't calculated.", "The remaining notes are on the crystal's structure and ground state.", "The gap in r²SCAN is typically 20 to 30% too narrow, by our tests."], "caution": "Some of these results are doubtful; see the notes after them.", "structure": {"cell": {"a": 4.615, "c": 9.114}, "sites": [["Zn", "2a", 0, 0, 0], ["Zn", "4d", 0, 0.5, 0.25], ["W", "2b", 0, 0, 0.5], ["N", "8i", 0.2341, 0.2341, 0.3813]], "relaxed_in": "r²SCAN", "starting_structure": "a calculated one from the Alexandria database"}, "values": {"net_doping_per_cm3": [1e+18, 1e+19, 1e+20, 1e+21], "seebeck_coefficient_microvolt_per_K": {"300 K": [681, 483, 287, 109], "600 K": [764, 565, 368, 178], "900 K": [811, 612, 414, 221]}, "seebeck_coefficient_with_scattering_by_density_of_states_microvolt_per_K": {"300 K": [629, 432, 243, 76], "600 K": [712, 514, 317, 128], "900 K": [759, 560, 362, 170]}, "seebeck_coefficient_by_axis_microvolt_per_K": {"a": {"300 K": [679, 481, 284, 105], "600 K": [756, 558, 360, 170], "900 K": [801, 603, 405, 211]}, "c": {"300 K": [692, 494, 301, 128], "600 K": [794, 595, 398, 210], "900 K": [844, 646, 448, 254]}}, "conductivity_over_relaxation_time_1e18_per_ohm_m_s": {"300 K": [0.02, 0.2, 2.0, 19], "600 K": [0.019, 0.19, 1.8, 18], "900 K": [0.016, 0.16, 1.6, 15]}, "conductivity_over_relaxation_time_by_axis_1e18_per_ohm_m_s": {"a": {"300 K": [0.026, 0.26, 2.5, 24], "600 K": [0.022, 0.22, 2.2, 21], "900 K": [0.019, 0.19, 1.9, 17]}, "c": {"300 K": [0.0098, 0.098, 0.98, 11], "600 K": [0.011, 0.11, 1.1, 11], "900 K": [0.011, 0.11, 1.1, 11]}}, "fermi_level_below_the_valence_band_top_eV": {"300 K": [-0.14, -0.08, -0.01, 0.08], "600 K": [-0.33, -0.21, -0.09, 0.05], "900 K": [-0.55, -0.37, -0.19, 0.0]}, "conductivity_mass_in_electron_masses": {"300 K": [1.4, 1.4, 1.4, 1.4], "600 K": [1.5, 1.5, 1.5, 1.6], "900 K": [1.8, 1.8, 1.8, 1.9]}, "seebeck_mass_in_electron_masses": {"300 K": [4.3, 4.3, 4.3, 4.0], "600 K": [4.0, 4.0, 4.0, 4.0], "900 K": [3.9, 3.9, 3.9, 3.8]}, "highest_power_factor_over_relaxation_time_1e10_W_per_m_K2_s": {"300 K": 25, "600 K": 56, "900 K": 74}, "doping_at_that_power_factor_per_cm3": {"300 K": 5e+20, "600 K": 1e+21, "900 K": 1e+21}, "seebeck_coefficient_at_that_power_factor_microvolt_per_K": {"300 K": 151, "600 K": 178, "900 K": 221}, "gap_of_these_bands_eV": 3.31}, "ground_state": {"method": "r²SCAN", "program": "dft", "energy_above_hull_meV_per_atom": 11, "magnetic_order": "none"}, "notes_on_the_results": {"notes": ["The bands are r²SCAN's, corrected by a fit to HSE06's own levels at 46 k-points. Near the edges the fit misses a point that is left out of it by about 6 meV, on average.", "The bands have a gap of 3.31 eV, against a gap of 2.46 eV in r²SCAN with spin–orbit coupling.", "Within 0.3 eV of their top, the valence bands have maxima at a point near k = (0.42, 0, 0) (4 valleys, in one spin–orbit branch), at the zone-boundary point k = (0.5, 0.5, 0) (one valley, 0.01 eV lower), at a point near k = (0.44, 0, 0) (4 valleys, in one spin–orbit branch, 0.04 eV lower), at the zone-boundary point k = (0, 0, 1) (one valley, 0.12 eV lower) and further off at other points. Here k is in the reciprocal axes of the conventional cell. Valleys with a barrier of under 15 meV between them count as one. Where the coupling parts the spins, a valley that is named for a point may lie beside it.", "The highest power factor is sought among the dopings of 10¹⁷ to 10²¹ per cm³ that give the coefficient the carriers' own sign, and leave the Fermi level within 0.5 eV of the gap. At 600 and 900 K it is still rising at one of those limits.", "The remaining notes are on the crystal's structure and ground state.", "The crystal lies 11 meV per atom above another structure of this formula, one from the Materials Project in space group Pmn2_1."]}, "run_times": {"this_property": ["r²SCAN+SOC single point with band energies, 3 runs (8 atoms, 5×5×5 k-mesh): from 8 s (bands at 45 k-points) to 18 s (bands at 157 k-points) on 16 vCPUs (AMD EPYC), summing to 36 s.", "r²SCAN+SOC single point with band energies, 2 runs (8 atoms, 5×5×5 k-mesh): 13 s (bands at 12 k-points) and 15 s (bands at 10 k-points) on 4 vCPUs (AMD EPYC).", "Gaussian-process model of a hybrid's correction to the bands, 3 runs: 1 to 2 s each on 4 vCPUs (AMD EPYC), summing to 4 s.", "HSE06+SOC single point with band energies, 2 runs (8 atoms, 75 k-points, light settings): 64 s (bands at 19 k-points) and 65 s (bands at 15 k-points) on 16 vCPUs (AMD EPYC).", "BoltzTraP2, band interpolation and Boltzmann transport (8 atoms, 14 bands, 221 irreducible k-points): 10 s on 4 vCPUs (AMD EPYC).", "BoltzTraP2, band interpolation and search for valleys (8 atoms, 14 bands, 221 irreducible k-points): 4 s on 4 vCPUs (AMD EPYC).", "Together these used 47 vCPU-minutes."]}}